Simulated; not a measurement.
{"formula": "Ti4VN5", "space_group": "C2/m", "property": "band gap", "method": {"name": "HSE06, without phonons or spin–orbit coupling", "program": "dft", "known_error": "In our tests HSE06 left no gap in two magnets that are measured to have one of about 1 eV or more."}, "notes": ["The calculation keeps the crystal's symmetry, so it could miss a gap that needs orbitals or charges to order, or atoms to pair.", "The remaining notes are on the crystal's structure and ground state.", "A non-collinear magnetic order, of which none was calculated, may be lower.", "r²SCAN can give a metal moments that are too large, or that the real one lacks, and can choose the wrong order."], "caution": "The crystal's structure or ground state is in some doubt; see the notes after the results.", "values": {"band_gap_eV": 0.0}, "structure": {"cell": {"a": 9.899, "b": 2.985, "c": 7.311, "beta": 119.56}, "sites": [["Ti", "4i", 0.2041, 0, 0.802], ["Ti", "4i", 0.4029, 0, 0.6045], ["V", "2a", 0, 0, 0], ["N", "2c", 0, 0, 0.5], ["N", "4i", 0.2005, 0, 0.3007], ["N", "4i", 0.3987, 0, 0.1009]], "relaxed_in": "r²SCAN", "starting_structure": "a calculated one from the Alexandria database"}, "ground_state": {"method": "r²SCAN", "program": "dft", "energy_above_hull_meV_per_atom": 12, "band_gap_eV": 0.0, "magnetic_order": "antiferromagnetic"}, "notes_on_the_results": {"notes": ["The remaining notes are on the crystal's structure and ground state.", "In its magnetic order, a distortion shifts atoms by up to 0.02 Å, which is averaged out in the structure that is given."]}, "run_times": {"this_property": ["HSE06 single point with band energies, 2 runs (40 atoms, 40 k-points, bands at 15 k-points, spin-polarised): 2.5 to 4.3 min each on 32 vCPUs (AMD EPYC).", "PBEsol+U single point, 4 runs (40 atoms, 8 k-points, spin-polarised): 22 s to 1.8 min each on 4 vCPUs (AMD EPYC), summing to 3.5 min.", "PBEsol+U search for the lowest filling of the orbitals (40 atoms, 8 k-points, spin-polarised, light settings): 10 min on 4 vCPUs (AMD EPYC).", "Together these used 4.6 vCPU-hours."]}}